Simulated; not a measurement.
{"formula": "AgBe2Cl6", "space_group": "C2/c", "property": "band gap", "method": {"name": "HSE06, without phonons or spin–orbit coupling", "program": "dft", "known_error": "In our tests HSE06 and r²SCAN disagreed on which magnets are half-metals, as on Co₂MnSi and Co₂FeSi, and we have no test of one spin's gap against measurement."}, "notes": ["HSE06 exaggerates a metal's splitting of the spins, and can make a half-metal of one that really has no such gap, or no moments.", "The calculation keeps the crystal's symmetry, so it could miss a gap that needs orbitals or charges to order, or atoms to pair.", "The remaining notes are on the crystal's structure and ground state.", "Without a U, r²SCAN can turn an insulating oxide or halide with moments into a metal.", "r²SCAN can give a metal moments that are too large, or that the real one lacks, and can choose the wrong order."], "caution": "The crystal's structure or ground state is in some doubt; see the notes after the results.", "structure": {"cell": {"a": 11.966, "b": 11.049, "c": 6.089, "beta": 104.66}, "sites": [["Ag", "4e", 0, 0.1212, 0.25], ["Be", "8f", 0.1975, 0.4215, 0.2879], ["Cl", "8f", 0.1236, 0.0793, 0.643], ["Cl", "8f", 0.1374, 0.2688, 0.1261], ["Cl", "8f", 0.1428, 0.4339, 0.5772]], "relaxed_in": "r²SCAN", "starting_structure": "a calculated one from the Alexandria database"}, "values": {"band_gap_eV": 0.0, "gap_of_one_spin_eV": 5.89, "sizes_of_the_largest_moments_within_atomic_spheres_μB": {"Ag": 0.4, "Cl": 0.14}}, "ground_state": {"method": "r²SCAN", "program": "dft", "energy_above_hull_meV_per_atom": 67, "band_gap_eV": 0.0, "magnetic_order": "ferromagnetic", "kind_of_order_is_decided_in_this_method": false}, "notes_on_the_results": {"notes": ["The valence and conduction bands overlap, by at least 0.09 eV.", "It is a half-metal in HSE06: the majority spin has a gap of 5.89 eV, with the Fermi level about 0.3 eV above the gap's lower edge.", "In r²SCAN it is a half-metal too.", "The remaining notes are on the crystal's structure and ground state.", "Started from a learned potential's guess instead, DFT relaxes the crystal into another form, with space group C2/c and 21.32 Å³ per atom, which is 8 meV per atom lower, and which the energy above the hull doesn't count."]}, "run_times": {"this_property": ["HSE06 single point with band energies (18 atoms, 45 k-points, bands at 13 k-points, spin-polarised): 85 s on 16 vCPUs (Intel Xeon).", "PBEsol+U single point (18 atoms, 9 k-points, spin-polarised): 5 s on 4 vCPUs (AMD EPYC).", "HSE06 single point (18 atoms, 45 k-points, spin-polarised): 32 s on 16 vCPUs (AMD EPYC).", "Together these used 32 vCPU-minutes."]}}